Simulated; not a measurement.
{"formula": "BaCu2Ag", "space_group": "R-3m", "property": "Bader charges", "method": {"name": "r²SCAN, with Bader's analysis of the density", "program": "our DFT code", "known_error": "In our tests on over 100 crystals, our DFT code's and VASP's mean charges of an element differed by 0.01 e in the median, and by about 0.3 e at most, in perchlorates, where our DFT code's match a calculation with all the electrons."}, "notes": ["A Bader charge is not an oxidation state: in a salt it's usually smaller, and in an alloy it also counts how the atoms share the space.", "Our own script averages the atoms' charges, and gives any maximum of the density on a bond between two like atoms of a non-metal or metalloid to those atoms.", "Electrons between the atoms, as in an electride, count as an atom's unless the density has a maximum there."], "values": {"mean_charges_e": {"Ba": 1.21, "Cu": -0.34, "Ag": -0.52}, "mean_basin_volumes_Å3": {"Ba": 30.2, "Cu": 19.4, "Ag": 24.9}}, "structure": {"cell": {"a": 4.456, "c": 16.377}, "sites": [["Ba", "3a", 0, 0, 0], ["Cu", "6c", 0, 0, 0.1888], ["Ag", "3b", 0, 0, 0.5]], "relaxed_in": "r²SCAN", "starting_structure": "a calculated one from the Alexandria database"}, "ground_state": {"method": "r²SCAN", "program": "our DFT code", "energy_above_hull_meV_per_atom": 87, "magnetic_order": "none"}, "run_times": {"this_property": ["Our DFT code, r²SCAN single point with Bader charges (4 atoms, 2,560 k-points): 17 s on 4 vCPUs (AMD EPYC)."]}}